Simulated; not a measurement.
{"formula": "NaCrPu2N4", "space_group": "Cmcm", "property": "plasma frequency and Fermi velocity", "method": {"name": "r²SCAN", "program": "The DFT code and BoltzTraP2 26.3.1", "known_error": "In our tests on 28 metals, its plasma frequencies missed the measured ones by 13% in the median and were mostly too high, most of all in the magnets Fe and FeSn, at 1.7 and 2.6 times the measured."}, "notes": ["BoltzTraP2 interpolated the bands from 420 irreducible k-points. The sums over the Fermi surface are at 300 K, without spin–orbit coupling. The plasma frequency is Drude's, unscreened. All electrons are taken to have one mean free path λ, which isn't calculated. Correlations that make electrons heavier are left out.", "In reality an actinide's 5f bands are much changed by spin–orbit coupling and by correlation, which are left out, so these figures are only a rough guide wherever those bands reach the Fermi level.", "These are the figures of the magnetic order that is given, and can change much with that order.", "The remaining notes are on the crystal's structure and ground state.", "A partly filled 5f shell has several states in r²SCAN, and a calculation can end in one that is up to 0.1 eV per atom above the lowest, with another gap and another ranking of the magnetic orders. In our tests, r²SCAN's volumes for metals with moments on plutonium ran from 6% too small to 10% too large.", "The ground state's moments on plutonium are the spins alone, without the orbital moments that spin–orbit coupling brings. The real moments on plutonium, and their order, may be quite different, and in many such metals they vanish.", "DFT can miss strong correlation in the 5f bands of plutonium, so the real states at the Fermi level may be quite different.", "r²SCAN can give a metal moments that are too large, or that the real one lacks, and can choose the wrong order."], "caution": "The crystal's structure or ground state is in some doubt; see the notes after the results.", "values": {"plasma_frequency_eV": 0.88, "rms_fermi_velocity_1e5_m_per_s": 1.14, "resistivity_times_mean_free_path_1e-16_ohm_m2": 87.3, "lowest_plasma_frequency_eV": 0.72, "highest_plasma_frequency_eV": 1.09, "resistivity_times_mean_free_path_along_best_axis_1e-16_ohm_m2": 59.4, "resistivity_times_mean_free_path_along_worst_axis_1e-16_ohm_m2": 118, "spin_polarisation_of_current_percent": 100}, "structure": {"cell": {"a": 3.473, "b": 12.121, "c": 11.655}, "sites": [["Na", "4c", 0, 0.0672, 0.25], ["Cr", "4c", 0, 0.8114, 0.25], ["Pu", "8f", 0, 0.3701, 0.0431], ["N", "4a", 0, 0, 0], ["N", "4c", 0, 0.3881, 0.25], ["N", "8f", 0, 0.2483, 0.6059]], "relaxed_in": "r²SCAN", "starting_structure": "a calculated one from the Alexandria database"}, "ground_state": {"method": "r²SCAN", "program": "dft", "energy_above_hull_meV_per_atom": 79, "magnetic_order": "ferromagnetic"}, "notes_on_the_results": {"notes": ["The plasma frequency is 1.09 eV along c, 0.79 along a and 0.72 along b, with a root mean square of 0.88.", "The resistivity times λ is 59.4 × 10⁻¹⁶ Ω m² along c, 110 along a and 118 along b, with a harmonic mean of 87.3.", "The mean plasma frequency is 0.88 eV for the majority spin and 0.00 eV for the minority spin, which add in squares. In these sums the two spins have 0.35 and 0.00 states per eV and atom. With one relaxation time, the current's spin polarisation is 100%, in favour of the majority spin.", "The remaining notes are on the crystal's structure and ground state.", "Without a U, r²SCAN may turn an insulating nitride with moments into a metal: in our tests HSE06 opened a gap of over 0.3 eV in 12 of 40 such metals."]}, "run_times": {"this_property": ["r²SCAN single point with band energies, 6 runs (16 atoms, 450 k-points, spin-polarised): from 76 s (bands at 210 k-points) to 3.7 min (bands at 320 k-points) on 16 vCPUs, summing to 16 min.", "BoltzTraP2, band interpolation and Boltzmann transport, 3 runs (16 atoms, 12 bands): from 4 s (68 irreducible k-points) to 5 s (176 irreducible k-points) on 4 vCPUs (AMD EPYC), summing to 13 s.", "Together these used 4.2 vCPU-hours."]}}